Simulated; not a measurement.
{"formula": "CrGeOS", "space_group": "Amm2", "property": "Bader charges", "method": {"name": "r²SCAN+rVV10, with Bader's analysis of the density", "program": "our DFT code", "known_error": "In our tests on over 100 crystals, our DFT code's and VASP's mean charges of an element differed by 0.01 e in the median, and by about 0.3 e at most, in perchlorates, where our DFT code's match a calculation with all the electrons."}, "notes": ["A Bader charge is not an oxidation state: in a salt it's usually smaller, and in an alloy it also counts how the atoms share the space.", "Our own script averages the atoms' charges, and gives any maximum of the density on a bond between two like atoms of a non-metal or metalloid to those atoms.", "Electrons between the atoms, as in an electride, count as an atom's unless the density has a maximum there.", "The remaining notes are on the crystal's structure and ground state.", "Without a U, r²SCAN+rVV10 can turn an insulating sulfide or selenide with moments into a metal, as r²SCAN did GaV₄S₈ in our tests, though most such metals had no gap in HSE06 either.", "r²SCAN+rVV10 can give a metal moments that are too large, or that the real one lacks, and can choose the wrong order."], "caution": "The crystal's structure or ground state is in some doubt; see the notes after the results.", "values": {"mean_charges_e": {"Cr": 1.36, "Ge": 0.87, "O": -1.28, "S": -0.95}, "mean_basin_volumes_Å3": {"Cr": 10.0, "Ge": 17.9, "O": 11.7, "S": 20.2}}, "structure": {"cell": {"a": 2.946, "b": 3.163, "c": 12.816}, "sites": [["Cr", "2a", 0, 0, 0], ["Ge", "2b", 0.5, 0, 0.2891], ["O", "2b", 0.5, 0, 0.8886], ["S", "2b", 0.5, 0, 0.5878]], "relaxed_in": "r²SCAN+rVV10", "starting_structure": "a calculated one from the Alexandria database"}, "ground_state": {"method": "r²SCAN+rVV10", "program": "our DFT code", "energy_above_hull_meV_per_atom": 459, "magnetic_order": "antiferromagnetic"}, "notes_on_the_results": {"notes": ["The remaining notes are on the crystal's structure and ground state.", "Another structure of this formula, one from Alexandria in space group Cm, lies 72 meV per atom below the crystal."]}, "run_times": {"this_property": ["Our DFT code, r²SCAN+rVV10 single point with Bader charges (8 atoms, 845 k-points, spin-polarised): 31 s on 16 vCPUs (Intel Xeon)."]}}